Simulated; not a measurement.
{"series": "Mn in place of Cu at the grain boundaries of CuAl2 (θ phase)", "what_changes": "the boundary", "about": "These values are gathered from the members' own records, and the series may have further members that aren't given here. A pair of members is compared in the methods that have both. The methods disagree on it if two put it in opposite orders, each by more than any stated margin, and it's otherwise too close to tell if one is within that margin. Signs are counted likewise. A percentage is null where the mean size is within the margin. Agreement between methods doesn't show that they're right.", "quantities": [{"quantity": "segregation energy, in eV: the guest's lowest form at the boundary less its lowest in the bulk, so negative where it's bound", "methods_and_checks": ["r²SCAN relaxations, from a learned potential's search, with the other methods as single points on those structures, scaled to their own lattices. They're at 0 K, with one guest in a small periodic cell. A guest is kept to its named sort of site, in the bulk too, though it may prefer another. In our tests on 6 cases in conducting compounds, twice the area moved the lowest segregation energy by 0.03 eV on average (3% of the mean size, and at most 0.05 eV), and the change in the work of separation by 0.02 eV on average (2% of the mean size, and at most 0.03 eV). Harder searches on other potentials found a form over 0.05 eV lower, in the bulk or at the boundary, in 1 of 20 random cases, and on the faces in 1 of 20. The wider cells were of NiAl, RuAl and TiN, the searches were in those, ZrN and TaN, and neither had a silicide or an antisite. Too few measurements could be compared to pass or fail our segregation energies in conducting compounds. Against the only one, a loosely measured free energy in NiAl, r²SCAN bound the guest too strongly, by 438% of the measured size."], "members": [{"member": "(101)[010] symmetric tilt boundary", "r²SCAN": -0.03, "PBEsol": -0.1, "RPBE": -0.08}, {"member": "(112)[1-10] symmetric tilt boundary", "r²SCAN": -0.36, "PBEsol": -0.62, "RPBE": -0.46}, {"member": "Σ5 (310)[001] symmetric tilt boundary", "r²SCAN": 0.06, "PBEsol": 0.02, "RPBE": 0.02}, {"member": "(211) twin boundary", "r²SCAN": -0.23, "PBEsol": -0.21, "RPBE": -0.19}, {"member": "metastable form of the Σ5 (310)[001] symmetric tilt boundary", "r²SCAN": -0.17, "PBEsol": -0.05, "RPBE": -0.11}], "agreement": {"margin": 0.05, "PBEsol against r²SCAN": {"on_each_member's_sign": {"agree": 2, "disagree": 0, "too_close_to_tell": 3}, "on_each_pair's_order": {"agree": 9, "disagree": 0, "too_close_to_tell": 1}, "mean_difference": -0.046, "mean_absolute_difference_as_percent_of_the_mean_size": 60.0, "mean_absolute_difference_in_changes_between_members_as_percent_of_their_mean_size": 81.7}, "RPBE against r²SCAN": {"on_each_member's_sign": {"agree": 3, "disagree": 0, "too_close_to_tell": 2}, "on_each_pair's_order": {"agree": 9, "disagree": 0, "too_close_to_tell": 1}, "mean_difference": -0.018, "mean_absolute_difference_as_percent_of_the_mean_size": 34.1, "mean_absolute_difference_in_changes_between_members_as_percent_of_their_mean_size": 39.4}}}, {"quantity": "change in the ideal work of separation, in eV for each guest, when the boundary is parted into two free faces, with the guest in its lowest form on or just under either face", "methods_and_checks": ["r²SCAN relaxations, from a learned potential's search, with the other methods as single points on those structures, scaled to their own lattices. They're at 0 K, with one guest in a small periodic cell. A guest is kept to its named sort of site, in the bulk too, though it may prefer another. In our tests on 6 cases in conducting compounds, twice the area moved the lowest segregation energy by 0.03 eV on average (3% of the mean size, and at most 0.05 eV), and the change in the work of separation by 0.02 eV on average (2% of the mean size, and at most 0.03 eV). Harder searches on other potentials found a form over 0.05 eV lower, in the bulk or at the boundary, in 1 of 20 random cases, and on the faces in 1 of 20. The wider cells were of NiAl, RuAl and TiN, the searches were in those, ZrN and TaN, and neither had a silicide or an antisite. Too few measurements could be compared to pass or fail our changes to cohesion in conducting compounds. r²SCAN had the right sign for 0 of 2 guests that mechanical tests find to strengthen NiAl's boundaries, or for 2 of 2 with the guest left where the cut finds it. No other compound was checked."], "members": [{"member": "(101)[010] symmetric tilt boundary", "r²SCAN": 0.02}, {"member": "(112)[1-10] symmetric tilt boundary", "note": "Relaxed again without the guest, the host of the lowest form on the faces ends in another form, 0.11 eV below the clean parted cell in r²SCAN. The guest's energies there count from that host. If it takes that form only once the guest has gone, they're too high by as much. So its faces are metastable, and the value of a guest that disturbs them is unsure by up to about 0.7 eV.", "r²SCAN": 0.05, "PBEsol": 0.58}, {"member": "Σ5 (310)[001] symmetric tilt boundary", "r²SCAN": -0.15}, {"member": "(211) twin boundary", "r²SCAN": 0.02, "PBEsol": -0.14, "RPBE": -0.09}, {"member": "metastable form of the Σ5 (310)[001] symmetric tilt boundary", "r²SCAN": 0.08, "PBEsol": 0.08, "RPBE": 0.13}]}]}